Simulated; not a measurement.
{"property": "core-level binding energies and their shifts (XPS)", "surface": "aminated monoclinic HfO₂(001), with 3.8 bridging NH₂ and 3.8 bridging OH per nm²", "species": "HfCl4 (hafnium tetrachloride), adsorbed whole. Its Hf is bonded to 1 N and 1 O of the surface; 2 of its Cl are each bonded to 1 Hf of the surface. It accepts 3 hydrogen bonds.", "structure_from": "r²SCAN+rVV10 in our DFT code relaxed it, after a search with a learned potential. It's the lowest structure found in which the adsorbate stays whole, and its reactions, which may lead lower, weren't searched for. In that functional it lies at -2.40 eV from the clean slab and the free adsorbate.", "series": ["Core levels after adsorption of compounds of Hf on aminated monoclinic HfO₂(001), with 3.8 bridging NH₂ and 3.8 bridging OH per nm², changing the ligands", "Core levels after adsorption of the compounds MCl4 on aminated monoclinic HfO₂(001), with 3.8 bridging NH₂ and 3.8 bridging OH per nm², changing the central atom M", "Core levels after adsorption of HfCl4 on monoclinic HfO₂(001), changing how the surface is ended"], "slab": "The slab was cut from the bulk crystal, with 4 trilayers, of which the lowest is held. NH₃ was split on it, at places that were sought with the learned potential PET-MAD and ranked in r²SCAN+rVV10. Its back has the same ending, which is held too. Here its cell has 24 H, 8 N, 64 O, 33 Hf and 4 Cl in all, on 1.06 nm², which makes 0.95 of the added species per nm². The clean face is metastable, as a rearranged form of a slab of 128 atoms lies about 0.5 eV lower in r²SCAN+rVV10.", "definition": "A binding energy is the energy that takes one electron out of that atom's core shell, with the other electrons relaxed and the nuclei held, as in the main line of an X-ray photoelectron spectrum (XPS). It counts from the clean face's vacuum level, with the substrate's own lines held where they are on the clean face, as spectra are aligned in practice. A measured spectrum counts from the sample's Fermi level, and so lies several eV lower, so it's the distances between the lines here, the substrate's included, that compare with one. A shift is this line less the other, so that a positive one is a higher binding energy. Its initial-state part is the change in the depth of the shell's Kohn–Sham level without a hole, and its final-state part is the rest, which is negative where the hole is better screened. Satellites, multiplets and vibrations are left out.", "method": "Plane-wave PAW DFT in VASP 6.6.1, in r²SCAN, HSE06 and PBEsol, all on that one structure, with a cutoff of 450 eV, real-space projectors, Gaussian smearing of 0.05 eV, the Γ point, and the Coulomb kernel cut off across the vacuum. The PAW files are H, N_GW, O, Hf_sv_GW and Cl_GW. Each energy is the difference of two self-consistent total energies, with and without the hole (ΔSCF). The hole is spherical and has no spin, and the rest of the core is frozen. The runs have no spin. The electron leaves the slab. Our own classical correction turns the thin slab, with a hole in every cell, into a thick solid with one hole. It treats the hole as a charge in a layered dielectric (after Komsa and Pasquarello, Phys. Rev. Lett. 110, 095505, 2013), whose permittivity is the slab's own answer to a field in r²SCAN. With a hole the bands' fillings are held, with few or no empty bands, so VASP's warnings of too few bands and of their order are expected. The energy is minimised until a step gains under 3 meV, or for at most 16 steps (twice, if those still gain over 30), in PBEsol from the ground state's orbitals, and then in each other functional from the last one's. That aims at the state which grows out of the ground state, though where the hole pulls an empty level down, electrons can drift into it. Charges are Bader's, from critic2, and count the hole's own. They're only a rough guide to a shift, since a hole makes its atom's basin swell, and the border between two atoms of one element moves easily. So a species' gain of Bader electrons overstates what the hole draws from the slab, most of all where its atom is bonded to the surface. A bond here is a distance within about 0.4 Å of the sum of two covalent radii.", "scale": "The calculation gives only differences, so each functional is made to match one measured line of each element, which no shift depends on: Hf 4f7/2 at 14.2 eV from the Fermi level in hafnium (as given by the X-Ray Data Booklet), with HSE06 made to match r²SCAN on HfCl4 gas instead; Cl 2p3/2 at 207.39 eV in HCl gas (as given by Beach, 1985); O 1s at 539.9 eV in H2O gas (as given by Ozaki et al., 2016); N 1s at 405.52 eV in NH3 gas (as given by Jana and Herbert, 2023). ", "known_errors": "Our lab check was on OH, water and small molecules on oxides, half of them on TiO₂. r²SCAN missed 14 measured shifts between two lines of one element in one sample by 0.30 eV on average, or 11% of their mean size (HSE06 by 0.31 eV and PBEsol by 0.29 eV), and by 1.1 at most, and had the right sign in 14 of the 14 of 0.2 eV or more. It missed 4 distances between lines of unlike elements by 0.34 eV on average, or 0.16% (HSE06 by 0.26 eV and PBEsol by 0.53 eV), and by 0.5 at most. That met our own marks. It had no case like this one, with such a species on this sort of substrate, so these values' errors may be larger. A transition metal's own line in a compound is less sure: r²SCAN missed 6 measured shifts of Ti, Cr, Fe and Co between gases by 0.45 eV on average, or 18% (HSE06 by 0.30 eV). The scale of Hf is set in a metallic crystal, and carries over to other materials less well. On such scales r²SCAN's binding energies of gases were off from measurements by -0.1 to +0.1 eV for Sn, -1.2 to -0.3 eV for Ti, -1.1 to -0.3 eV for Cr, +0.3 to +0.4 eV for Fe and +0.2 to +0.9 eV for Co (at most 0.3%), and no other element was tested. A distance between such a line and another element's has that error too, and shifts between like compounds should be surer. On the molecules by which we chose the PAW files, r²SCAN's shifts differed on average from those of all-electron PySCF, whose whole core relaxes, by 0.04 eV for Hf (2%; 3 molecules; 0.25 eV in the final-state part alone), 0.09 eV for Cl (3%; 7 molecules; 0.03 eV in the final-state part alone), 0.03 eV for O (2%; 8 molecules; 0.05 eV in the final-state part alone) and 0.04 eV for N (1%; 8 molecules; 0.02 eV in the final-state part alone). In tests on a few insulators and semiconductors, a line moved by 0.03 eV on average and 0.16 at most with the holes twice as far apart, at the same coverage (21 holes, in PBEsol); by 0.03 eV on average and 0.10 at most with a thicker slab (9 holes, in PBEsol); by 0.01 eV on average and 0.08 at most with a finer k-mesh (15 holes, in PBEsol); by 0.03 eV on average and 0.13 at most with a cutoff of 600 eV and exact projectors (9 holes, in r²SCAN). Between our thin slabs of one compound, the distance of the substrate's own lines from each other varies by up to about 0.4 eV (0.7 in SrTiO₃). No shift of a surface species from a free molecule was checked against measurements, and such a one also has the error of the face's vacuum level. The lines are for this coverage, and include the field of the species in the other cells. In three PBEsol tests outside metals, a quarter of the coverage moved a line by 0.14 to 0.37 eV, or 14 to 27% of the species' change to the vacuum level. A line also depends on its structure: bonds 0.02 Å shorter moved one molecule's Hf 4f by 0.22 eV.", "substrate": {"about": "Its own lines are of a hole on one atom near the clean slab's middle, which is only 5 Å under its outermost atoms, moved by their initial-state shifts to the mean of that element's atoms there.", "binding_energy_eV": {"Hf 4f7/2": {"r²SCAN": 20.8, "HSE06": 20.77, "PBEsol": 20.41}, "O 1s": {"r²SCAN": 534.71, "HSE06": 534.7, "PBEsol": 534.81}}, "standard_deviation_of_those_atoms'_levels_in_r²SCAN_eV": {"Hf": 0.02, "O": 0.16}, "electronic_permittivity_in_the_slab's_middle_in_r²SCAN": 4.3, "change_of_the_vacuum_level_from_the_clean_face's_in_r²SCAN_eV": 1.53}, "lines": [{"line": "Hf 4f7/2", "atom": "Hf1", "which_is": "Hf in HfCl4, bonded to 4 Cl, and to O and N of the surface", "atoms_like_it_with_itself": 1, "bond_lengths_ang": {"Cl": [2.35, 2.36, 2.46, 2.48], "surface O": [2.05], "surface N": [2.59]}, "height_over_the_clean_face's_outermost_heavy_atom_ang": 1.6, "binding_energy_eV": {"r²SCAN": 21.6, "HSE06": 21.61, "PBEsol": 21.17}, "shifts": [{"from": "the substrate's own line", "eV": {"r²SCAN": 0.8, "HSE06": 0.84, "PBEsol": 0.76}, "initial-state_part_in_r²SCAN_eV": 0.73, "final-state_part_in_r²SCAN_eV": 0.07}, {"from": "free HfCl4's Hf bonded to 4 Cl", "eV": {"r²SCAN": -2.67, "HSE06": -2.66, "PBEsol": -2.71}, "initial-state_part_in_r²SCAN_eV": -1.43, "final-state_part_in_r²SCAN_eV": -1.24}], "in_r²SCAN": {"bader_charge_without_and_with_the_hole_e": [2.44, 2.45], "species'_gain_of_bader_electrons_with_the_hole": 0.32, "correction_for_the_hole's_images_already_included_eV": 3.51}}, {"line": "Cl 2p3/2", "atom": "Cl2", "which_is": "Cl in HfCl4, bonded to Hf, and to Hf of the surface", "atoms_like_it_with_itself": 2, "bond_lengths_ang": {"Hf": [2.46], "surface Hf": [3.12]}, "hydrogen_bonds": ["accepted from N, 2.28 Å from the H"], "height_over_the_clean_face's_outermost_heavy_atom_ang": 1.3, "binding_energy_eV": {"r²SCAN": 203.13, "HSE06": 203.12, "PBEsol": 203.14}, "shifts": [{"from": "free HfCl4's Cl bonded to Hf", "eV": {"r²SCAN": -3.0, "HSE06": -3.03, "PBEsol": -3.0}, "initial-state_part_in_r²SCAN_eV": -1.69, "final-state_part_in_r²SCAN_eV": -1.31}], "in_r²SCAN": {"bader_charge_without_and_with_the_hole_e": [-0.67, 0.03], "species'_gain_of_bader_electrons_with_the_hole": 0.16, "range_of_the_like_atoms'_initial-state_shifts_from_this_one_eV": [0.0, 0.07], "correction_for_the_hole's_images_already_included_eV": 3.43}}, {"line": "Cl 2p3/2", "atom": "Cl3", "which_is": "Cl in HfCl4, bonded to Hf", "atoms_like_it_with_itself": 2, "bond_lengths_ang": {"Hf": [2.36]}, "height_over_the_clean_face's_outermost_heavy_atom_ang": 3.2, "binding_energy_eV": {"r²SCAN": 203.13, "HSE06": 203.15, "PBEsol": 203.16}, "shifts": [{"from": "free HfCl4's Cl bonded to Hf", "eV": {"r²SCAN": -2.99, "HSE06": -3.0, "PBEsol": -2.98}, "initial-state_part_in_r²SCAN_eV": -1.94, "final-state_part_in_r²SCAN_eV": -1.05}], "in_r²SCAN": {"bader_charge_without_and_with_the_hole_e": [-0.63, 0.09], "species'_gain_of_bader_electrons_with_the_hole": 0.18, "correction_for_the_hole's_images_already_included_eV": 3.69}}, {"line": "Hf 4f7/2", "atom": "Hf4", "which_is": "surface Hf bonded to 5 O and N, and to Cl of the species", "atoms_like_it_with_itself": 2, "bond_lengths_ang": {"O": [1.97, 2.07, 2.08, 2.16, 2.24], "N": [2.2], "species Cl": [3.12]}, "height_over_the_clean_face's_outermost_heavy_atom_ang": -1.3, "binding_energy_eV": {"r²SCAN": 20.56, "HSE06": 20.53, "PBEsol": 20.19}, "shifts": [{"from": "the substrate's own line", "eV": {"r²SCAN": -0.24, "HSE06": -0.24, "PBEsol": -0.22}, "initial-state_part_in_r²SCAN_eV": -0.36, "final-state_part_in_r²SCAN_eV": 0.12}], "in_r²SCAN": {"bader_charge_without_and_with_the_hole_e": [2.59, 2.72], "range_of_the_like_atoms'_initial-state_shifts_from_this_one_eV": [0.0, 0.35], "correction_for_the_hole's_images_already_included_eV": 3.13}}, {"line": "O 1s", "atom": "O5", "which_is": "surface O bonded to 2 Hf, and to Hf of the species", "atoms_like_it_with_itself": 1, "bond_lengths_ang": {"Hf": [2.07, 2.12], "species Hf": [2.05]}, "hydrogen_bonds": ["accepted from O, 1.75 Å from the H"], "height_over_the_clean_face's_outermost_heavy_atom_ang": -0.4, "binding_energy_eV": {"r²SCAN": 535.04, "HSE06": 535.06, "PBEsol": 535.15}, "shifts": [{"from": "the substrate's own line", "eV": {"r²SCAN": 0.33, "HSE06": 0.36, "PBEsol": 0.34}, "initial-state_part_in_r²SCAN_eV": 0.25, "final-state_part_in_r²SCAN_eV": 0.08}], "in_r²SCAN": {"bader_charge_without_and_with_the_hole_e": [-1.3, -0.8], "correction_for_the_hole's_images_already_included_eV": 3.25}}, {"line": "N 1s", "atom": "N6", "which_is": "surface N bonded to 2 H and 2 Hf, and to Hf of the species", "atoms_like_it_with_itself": 1, "bond_lengths_ang": {"H": [1.02, 1.02], "Hf": [2.33, 2.39], "species Hf": [2.59]}, "hydrogen_bonds": ["donated to Cl, 2.47 Å from the H"], "height_over_the_clean_face's_outermost_heavy_atom_ang": 0.1, "binding_energy_eV": {"r²SCAN": 402.32, "HSE06": 402.4, "PBEsol": 402.34}, "in_r²SCAN": {"bader_charge_without_and_with_the_hole_e": [-1.5, -1.39], "correction_for_the_hole's_images_already_included_eV": 3.29}}], "agreement_of_the_functionals": {"shifts_whose_sign_they_agree_on": 6, "shifts_whose_sign_they_disagree_on": 0, "their_mean_span": "0.04 eV, or 2% of the shifts' mean size"}, "clean_face's_top_atoms'_binding_energies_in_r²SCAN_eV": ["N bonded to 2 H and 2 Hf, 0.0 Å deep: 402.16", "Hf bonded to 5 O and N, 1.3 Å deep: 20.60", "O bonded to H and 2 Hf, 0.9 Å deep: 535.74", "Hf bonded to 6 O and N, 1.6 Å deep: 20.81", "O bonded to 2 Hf, 0.4 Å deep: 534.07", "O bonded to 3 Hf, 1.8 Å deep: 534.58", "O bonded to 4 Hf, 2.9 Å deep: 535.05"], "structure": {"about": "In Å, with z along the outward normal. The atoms with lines are numbered, and the rest of the species and the slab's nearest atoms follow.", "cell_ang": [[10.179, 0.0, 0.0], [0.0, 10.368, 0.0], [0.0, 0.0, 25.0]], "atoms": ["Hf1 0.00 0.00 0.00", "Cl2 -2.44 -0.16 -0.31", "Cl3 0.00 1.78 1.55", "Hf4 -3.60 -1.48 -2.89", "O5 -0.04 -0.52 -1.99", "N6 0.63 1.98 -1.54", "Cl -0.10 -1.88 1.41", "Cl 2.42 -0.47 -0.34", "H 1.56 1.64 -1.29", "H 0.34 2.64 -0.82", "H -1.17 -1.85 -2.13", "O -5.10 -0.50 -2.08", "O -4.13 -2.95 -4.25", "Hf 1.54 -1.51 -2.89", "O -2.38 0.08 -3.50", "Hf -0.64 1.07 -3.26", "O -1.75 -2.53 -2.53", "N -4.40 -3.08 -1.61", "O -4.64 -0.43 -4.57", "H -3.73 1.43 -1.30", "H -1.12 3.45 -2.20", "Hf 1.49 3.68 -2.98", "H 0.25 -2.97 -0.77", "O 0.43 -0.44 -4.51", "O -1.74 2.73 -2.51", "H 3.97 -1.75 -2.23", "N 0.73 -3.14 -1.65", "O 0.90 2.23 -4.28", "O 0.07 4.64 -2.05", "H -4.93 -2.76 -0.80", "H -3.73 -3.75 -1.25", "O 3.30 2.72 -2.42"]}, "run_times": ["the ground state of a slab in VASP, in PBEsol and then r²SCAN and then HSE06, with its answer to a field (133 atoms): 3,361 s on 16 vCPUs (AMD EPYC).", "a core hole of a slab in VASP, in PBEsol and then r²SCAN and then HSE06, 6 runs (133 atoms): 1,383 to 2,356 s each on 16 vCPUs (AMD EPYC)."]}